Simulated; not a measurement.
{"formula": "Ti3NbO8", "space_group": "C2/m", "property": "Bader charges", "method": {"name": "r²SCAN+U (U = 1.4 eV on Ti), with Bader's analysis of the density", "program": "our DFT code", "known_error": "In our tests on over 100 crystals, our DFT code's and VASP's mean charges of an element differed by 0.01 e in the median, and by about 0.3 e at most, in perchlorates, where our DFT code's match a calculation with all the electrons."}, "notes": ["Sites are numbered by element in the order of the structure's list, and are given only where an element's atoms differ by 0.05 e or more.", "A Bader charge is not an oxidation state: in a salt it's usually smaller, and in an alloy it also counts how the atoms share the space.", "Our own script averages the atoms' charges, and gives any maximum of the density on a bond between two like atoms of a non-metal or metalloid to those atoms.", "The remaining notes are on the crystal's structure and ground state.", "r²SCAN+U can choose the wrong magnetic order, or give one to a crystal that really has none.", "A U can give moments to a compound with one d electron that really has none, as it does the metal SrVO₃, and VO₂, whose ions really pair."], "structure": {"cell": {"a": 18.656, "b": 6.01, "c": 4.665, "beta": 90.37}, "sites": [["Ti", "4e", 0.25, 0.25, 0], ["Ti", "4g", 0, 0.2426, 0], ["Ti", "4i", 0.1262, 0, 0.5067], ["Nb", "4i", 0.3761, 0, 0.5051], ["O", "4i", 0.0479, 0, 0.1942], ["O", "4i", 0.2009, 0, 0.8111], ["O", "4i", 0.2977, 0, 0.1961], ["O", "4i", 0.4514, 0, 0.8051], ["O", "8j", 0.0744, 0.2593, 0.705], ["O", "8j", 0.1758, 0.2581, 0.2982]], "relaxed_in": "r²SCAN+U (U = 1.4 eV on Ti)", "starting_structure": "a calculated one from the Alexandria database"}, "values": {"mean_charges_e": {"Ti": 2.33, "Nb": 2.88, "O": -1.23}, "charges_of_unlike_sites_e": {"Ti1": 2.43, "Ti2": 2.42, "Ti3": 2.14}, "mean_basin_volumes_Å3": {"Ti": 7.2, "Nb": 8.9, "O": 12.5}}, "ground_state": {"method": "r²SCAN+U", "program": "our DFT code", "energy_above_hull_meV_per_atom": 6, "magnetic_order": "antiferromagnetic"}, "run_times": {"this_property": ["Our DFT code, r²SCAN+U single point with Bader charges (48 atoms, 75 k-points, spin-polarised): 90 s on 16 vCPUs (AMD EPYC)."]}}